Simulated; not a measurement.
{"formula": "CaZnIn5", "space_group": "P4/mmm", "property": "optical response and colour of a metal", "method": {"name": "r²SCAN", "program": "dft", "known_error": "In our tests on 21 metals, its reflectance near 633 nm missed the measured one by 4 percentage points in the median, but by 19 to 28 in copper, TiN and AuAl₂, and in an earlier test by 38 in VN."}, "notes": ["The spectrum is that of independent particles, without local fields or spin–orbit coupling. The free electrons' damping isn't calculated, but taken as 0.1 eV. The transitions between bands are smeared by 0.1 eV, and their lifetimes, which would smooth peaks and dips, are left out.", "A reflectance is a flat surface's at normal incidence, and the colour is that of its mirror reflection in daylight. They and ε are means over polarisations. The film is free-standing and has that mean ε, and the sunlight is AM1.5G. The sphere is far smaller than the wavelength, and a value for a range is a mean over photon energy.", "The lowest plasmon is taken as the first energy at which ε₁ rises through zero with an ε₂ under 2, or under 5 if that zero is sharp. The strongest peak of energy loss can lie far higher. Over 8 eV ε₁ often grazes zero, so the plasmon can be many eV wide, and another zero could have counted. Its energy hasn't been tested against measurement."], "values": {"unscreened_plasma_energy_of_free_electrons_eV": 7.1, "least_unscreened_plasma_energy_over_polarisations_eV": 6.67, "polarisation_of_plasmon_and_onset": "none, as they are those of the mean ε", "lowest_plasmon_eV": 11.21, "interband_onset_eV": null, "reflectance_percent": {"450 nm": 71, "550 nm": 75, "633 nm": 79, "650 nm": 79}, "permittivity_at_633_nm": {"ε1": -23, "ε2": 18}, "interband_ε2": {"0.5 eV": 96, "0.75 eV": 61, "1 eV": 43, "1.25 eV": 34, "1.5 eV": 29, "2 eV": 16, "3 eV": 10, "5 eV": 2.7}, "plasmonic_quality_−ε1/ε2_at_633_nm": 1.3, "colour_CIELAB": {"L*": 89, "a*": 2, "b*": 3, "C*": 4}, "sunlight_absorbed_by_an_opaque_piece_percent": 21, "daylight_through_a_10_nm_film_percent": 22, "width_of_hyperbolic_range_eV": 0.0, "absorption_of_a_small_sphere_in_water_um2_per_um3": {"400 to 700 nm": 12, "700 to 1350 nm": 2.3}, "mean_interband_ε2_from_800_to_2500_nm": 48}, "structure": {"cell": {"a": 4.808, "c": 7.551}, "sites": [["Ca", "1a", 0, 0, 0], ["Zn", "1b", 0, 0, 0.5], ["In", "1c", 0.5, 0.5, 0], ["In", "4i", 0, 0.5, 0.2952]], "relaxed_in": "r²SCAN", "starting_structure": "a calculated one from the Alexandria database"}, "ground_state": {"method": "r²SCAN", "program": "dft", "energy_above_hull_meV_per_atom": 49, "magnetic_order": "none"}, "notes_on_the_results": {"notes": ["The free electrons' plasma energy is 7.10 eV (7.3 across c and 6.7 along c). With the transitions between bands, the lowest plasmon lies at 11.21 eV, where the mean ε₁ rises through zero and ε₂, with the free electrons' part, is 0.23.", "The mean ε₂ of the transitions between bands is already over 1 at 0.3 eV, the lowest energy that is looked at, so no onset is given. A clear window, in which it stays under 1 just above the plasmon, is looked for only where the plasmon lies under 5 eV.", "The absorption of a small sphere of it in water has no strong, clear peak between 0.5 and 5 eV, but rises to 117 μm² per μm³ by 5 eV. The sphere's plasmon needs ε₁ near −3.5 and a small ε₂."]}, "run_times": {"this_property": ["r²SCAN single point with independent-particle optics (7 atoms, 384 k-points, 192-point k-mesh for the optics, 99 bands, k·p interpolation between the k-points): 93 s on 4 vCPUs (AMD EPYC)."]}}